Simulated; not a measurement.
{"formula": "Cu3SbSe4", "space_group": "I-42m", "property": "a calculation that gave no result", "of": "the paramagnet's gap, local moments and mass enhancement, from its d electrons' repulsion", "method": {"name": "DFT+DMFT, starting from the crystal as relaxed in r²SCAN", "program": "Quantum ESPRESSO 7.5", "settings": {"double_counting": "fixed", "bands": "pbesol", "kelvin": 600, "anion_u": true}, "in_general": "Dynamical mean-field theory solves open d shells' density–density repulsion by quantum Monte Carlo, without magnetic order, spin–orbit coupling or correlations between atoms. It starts from DFT, with a fixed U lowering anions' p levels. U is from linear response (±0.5 eV), and J 70% of the atom's. Gaps are mostly within 1 eV of measurement (Fe₂O₃'s is nearly doubled), γ within about threefold. Some Mott insulators stay metallic. This calculation starts from PBEsol's bands. In our tests its gaps on r²SCAN's and PBEsol's bands differed by up to about 0.8 eV, either way. On r²SCAN's its γ was lower in 9 of 10 metals, typically by 15%, and so further below measurement in 8. On r²SCAN's bands over a third of the high-spin oxides of Mn, Fe and Co didn't settle, and so got no values. On PBEsol's, the fluoride MnF₂'s gap is 2 to 4 eV too narrow. Quantum ESPRESSO gives the bands and U. TRIQS gives the orbitals and lattice sums, and w2dynamics the Monte Carlo, which TRIQS repeats. Our own scripts run the loop, fit the self-energy, and derive gaps, masses and γ."}, "notes": ["Its times may leave out other runs that it had begun."], "structure": {"cell": {"a": 5.664, "c": 11.286}, "sites": [["Cu", "2a", 0, 0, 0], ["Cu", "4d", 0, 0.5, 0.25], ["Sb", "2b", 0, 0, 0.5], ["Se", "8i", 0.2343, 0.2343, 0.1337]], "relaxed_in": "r²SCAN", "starting_structure": "a measured one from the Crystallography Open Database"}, "notes_on_the_results": {"notes": ["In PBEsol without spin, the d shells of Cu1 and Cu2 have under 0.15 states in the nearest 1.5 eV of the filled bands or of the empty ones. That is this method's cut-off, so it finds no open shell to correlate."]}, "run_times": {"this_calculation": ["Quantum ESPRESSO, PBEsol ground state with its orbital projections (8 atoms): 22 s on 16 vCPUs (AMD EPYC)."]}}